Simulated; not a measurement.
{"formula": "FeRh12Pt3", "space_group": "P4/mmm", "property": "plasma frequency and Fermi velocity", "method": {"name": "r²SCAN", "program": "The DFT code and BoltzTraP2 26.3.1", "known_error": "In our tests on 28 metals, its plasma frequencies missed the measured ones by 13% in the median and were mostly too high, most of all in the magnets Fe and FeSn, at 1.7 and 2.6 times the measured."}, "notes": ["The sums over the Fermi surface are at 300 K, without spin–orbit coupling. The plasma frequency is Drude's, unscreened. All electrons are taken to have one mean free path λ, which isn't calculated. Correlations that make electrons heavier are left out.", "These are the figures of the magnetic order that is given, and can change much with that order.", "The remaining notes are on the crystal's structure and ground state.", "r²SCAN puts the magnetic metals Cr, Fe and Co too low in energy beside many of their compounds, so one that has been made can seem unstable, most of all where that element is among its competing phases.", "r²SCAN can give a metal moments that are too large, or that the real one lacks, and can choose the wrong order."], "caution": "Some of these results are doubtful; see the notes after them.", "values": {"plasma_frequency_eV": 5.57, "rms_fermi_velocity_1e5_m_per_s": 3.52, "resistivity_times_mean_free_path_1e-16_ohm_m2": 6.19, "lowest_plasma_frequency_eV": 4.71, "highest_plasma_frequency_eV": 5.95, "resistivity_times_mean_free_path_along_best_axis_1e-16_ohm_m2": 5.57, "resistivity_times_mean_free_path_along_worst_axis_1e-16_ohm_m2": 7.96, "spin_polarisation_of_current_percent": 4}, "structure": {"cell": {"a": 3.824, "c": 15.271}, "sites": [["Fe", "1a", 0, 0, 0], ["Rh", "1c", 0.5, 0.5, 0], ["Rh", "1d", 0.5, 0.5, 0.5], ["Rh", "2h", 0.5, 0.5, 0.2476], ["Rh", "4i", 0, 0.5, 0.1213], ["Rh", "4i", 0, 0.5, 0.3739], ["Pt", "1b", 0, 0, 0.5], ["Pt", "2g", 0, 0, 0.2494]], "relaxed_in": "r²SCAN", "starting_structure": "a calculated one from the Alexandria database"}, "ground_state": {"method": "r²SCAN", "program": "dft", "energy_above_hull_meV_per_atom": 35, "magnetic_order": "ferromagnetic", "kind_of_order_is_decided_in_this_method": false}, "notes_on_the_results": {"notes": ["The plasma frequency is 5.95 eV in the ab plane and 4.71 along c, with a root mean square of 5.57.", "The resistivity times λ is 5.57 × 10⁻¹⁶ Ω m² in the ab plane and 7.96 along c, with a harmonic mean of 6.19.", "The mean plasma frequency is 4.01 eV for the majority spin and 3.87 eV for the minority spin, which add in squares. In these sums the two spins have 0.65 and 0.68 states per eV and atom, with root-mean-square velocities of 3.62 and 3.42 × 10⁵ m/s. With one relaxation time, the current's spin polarisation is 4%, in favour of the majority spin.", "A check of the slopes at some points suggests that the interpolation makes the plasma frequency about 4% too low.", "The remaining notes are on the crystal's structure and ground state.", "The magnetic order is undecided, since the lowest states are too close to rank with confidence."]}, "run_times": {"this_property": ["r²SCAN single point with band energies, 81 runs (16 atoms, 1,152 k-points, spin-polarised): from 36 s (bands at 98 k-points) to 3.6 min (bands at 269 k-points) on 16 vCPUs, summing to 2.7 h.", "BoltzTraP2, band interpolation and Boltzmann transport, 5 runs (16 atoms): from 4 s (43 bands, 45 irreducible k-points) to 30 s (45 bands, 1,539 irreducible k-points) on 4 vCPUs (AMD EPYC), summing to 54 s.", "BoltzTraP2, band interpolation and Boltzmann transport, 2 runs (16 atoms, 45 bands): 2.1 min (4,075 irreducible k-points) and 12 min (11,025 irreducible k-points) on 32 vCPUs.", "Together these used 51 vCPU-hours."]}}